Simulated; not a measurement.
{"property": "binding energies and charge levels of a defect pair", "host": "4H-SiC", "formula": "SiC", "space_group": "P6_3mc", "defect": "As on a site of Si next to N on a site of C", "symbol": "As_Si–N_C", "method": "The defects' values and the gaps are calculated by DFT, and not measured. The main ones are the hybrid HSE06's, with r²SCAN's beside them where those were obtained. The program is the DFT code, a plane-wave PAW code, at 420 eV, with one mean-value k-point in each supercell. In every functional the cell is held at r²SCAN's lattice, and the host's sites and the distances between them are r²SCAN's. At each charge r²SCAN relaxed many starts in the small cell (sites, bonds made or broken, spins and random moves), and the best of those in the main cell. HSE06 then relaxed the best few at the charges that might be stable, with further starts where a carrier might settle on one atom. In the main cell the lowest states' energies add r²SCAN's change from that k-point to a 2×2×2 mesh. Charged cells have Kumagai and Oba's correction (Phys. Rev. B 89, 195205), by our own code, with the static permittivity. Band edges are the perfect crystal's in the same functional, a hybrid's from a coarse mesh plus r²SCAN's change to a fine one, and they aren't shifted to the measured gap. As a check of the size, r²SCAN's lowest structures were relaxed again in the large cell. There is no spin–orbit coupling, dispersion term or vibrational energy. Each run's spin is collinear and fixed. Open shells with no net spin were tried only on dangling bonds in a covalent crystal, or where some moments had turned over by themselves. Holes on separate anions were mostly tried only with parallel spins, so their net spin is undecided.", "known_error": "Against 60 measured levels of pairs, most of them in Si and none a deep one in an oxide, this method's HSE06 missed by 0.09 eV on average and by at most 0.42, so close levels or spins may be in the wrong order, and 14 of the 60 came out metastable or at or beyond a band's edge. Against 18 measured binding energies HSE06 missed by 0.21 eV on average and by at most 0.74, nearly always binding too strongly. Other functionals' values weren't checked against measurements. Levels in wide-gap oxides and nitrides are probably less sure, since they move with the share of exact exchange. The large cell moved about 95% of r²SCAN's levels and bindings by 0.09 eV or less, though it tends to move a layered host's further. Searching 61 defects again, with three times the random moves, found a lower state in HSE06 for 5 of them, by 0.2 to 0.5 eV, and at 7 of 183 stable charges.", "definitions": "The two parts are nearest neighbours of their kinds of site, and an interstitial lies beside its partner or on an atom beside it. A binding energy is the separate parts' energy less the pair's, so it's positive where they attract. At a fixed charge the parts share it in the cheapest way that their counted states allow, which may leave a hole (h⁺) or an electron (e⁻) to the crystal. At a given Fermi level each has its own stable charge, and electrons come and go at that level. A neutral defect is the lowest of its neutral state and its charged ones with their carriers given to the crystal, at the band's edge or self-trapped. Each charge has the lowest sites, shape and spin that were found for it, so a level may join states on unlike sites. Levels are thermodynamic. Stable charges, structures and unlabelled values are HSE06's. A level at or just beyond an edge is of a localised state, and may lie inside the real gap, above all where HSE06's is too narrow. Another functional's values are for the same charges, from its own valence band, and may lie outside its own gap. They're left out where no such state was obtained in it, or its lowest isn't counted. A state isn't counted if a carrier has over 30% of its weight spread on the far half of the atoms, so shallow, hydrogen-like levels are missing, and such a donor or acceptor shows as charged across the gap. Nor is one in which the host breaks down at an extreme charge, by joining its anions with more holes than the parts bring or by further atoms leaving their sites, though most that have a milder charge's shape do count, as do most pairs with v_O at +2. Such states weren't searched in full. A state's energy is its cell's less the perfect cell's, with its electrons exchanged at the valence band's top and no reservoir for its atoms. Its nearest atoms are in Å from its middle. An atom's moment is the spin in its share of the cell, which can be a neighbour's dangling bond's. A small v is a vacancy.", "notes_with_values_in_HSE06_unless_they_name_another_method": [], "band_gap_eV": {"HSE06": 3.14, "r2SCAN": 2.6}, "binding_energies": {"at_fixed_charge": [{"reaction": "As_Si(+1) + N_C(+1) → As_Si–N_C(+2)", "binding_eV": {"HSE06": -1.06, "r2SCAN": -1.04, "r2SCAN_in_the_large_cell": -1.03}}, {"reaction": "As_Si(+1) + N_C(+1) + e⁻ → As_Si–N_C(+1)", "binding_eV": {"HSE06": 0.26}}, {"reaction": "As_Si(+1) + N_C(+1) + 2 e⁻ → As_Si–N_C(0)", "binding_eV": {"HSE06": 1.57}}], "by_fermi_level_in_HSE06": [{"fermi_level": "the valence band's top", "reaction": "As_Si(+1) + N_C(+1) → As_Si–N_C(+2)", "binding_eV": {"HSE06": -1.06}}, {"fermi_level": "mid-gap", "reaction": "As_Si(+1) + N_C(+1) → As_Si–N_C(+2)", "binding_eV": {"HSE06": -1.06}}, {"fermi_level": "the conduction band's bottom", "reaction": "As_Si(+1) + N_C(+1) + 2 e⁻ → As_Si–N_C(0)", "binding_eV": {"HSE06": 1.57}}], "between_neutral_defects_in_HSE06": {"binding_eV": {"HSE06": 1.57}, "with_their_carriers_in_the_crystal": ["As_Si(+1)", "N_C(+1)"]}, "further_apart_in_r2SCAN": {"charge": 2, "about": "Some pairings beyond nearest neighbours, on the nearest pair's kinds of site, each relaxed once at its spin, with no search. A negative energy means that it's bound more strongly.", "pairings": [{"sites_apart_Å": 3.61, "energy_above_the_nearest_pair_eV": {"r2SCAN": -0.66}}]}}, "stable_charges_in_HSE06": [2, 1, 0], "charge_transition_levels": [{"transition": "(+2/+1)", "above_valence_band_eV": {"HSE06": 1.82, "r2SCAN": 1.32, "r2SCAN_in_the_large_cell": 1.32}, "below_conduction_band_in_HSE06_eV": 1.32}, {"transition": "(+1/0)", "above_valence_band_eV": {"HSE06": 1.83, "r2SCAN": 1.48, "r2SCAN_in_the_large_cell": 1.46}, "below_conduction_band_in_HSE06_eV": 1.31}], "parts_alone": {"As_Si": {"stable_charges_in_HSE06": [1], "charge_transition_levels": []}, "N_C": {"stable_charges_in_HSE06": [1], "charge_transition_levels": []}}, "states": [{"method": "HSE06, with r²SCAN's change to the finer mesh in its energy", "charge": 2, "stable_for_fermi_levels_eV": [0.0, 1.82], "net_spin_μB": 0, "structure": "One As lies on a 4-fold site of Si, with 3 C at 1.90 Å and 1 N at 1.96 Å. One N lies on a 4-fold site of C, with 3 Si at 1.92 to 1.93 Å and 1 As at 1.96 Å. Those two atoms are 1.96 Å apart.", "energy_eV": {"HSE06": -4354.745}, "of_which_Kumagai_Oba_correction_eV": 0.811, "nearest_atoms": ["As -0.80 -0.46 0.33", "N 0.80 0.46 -0.33", "C -2.32 0.47 -0.33", "C -0.75 -2.24 -0.33", "C -0.76 -0.44 2.23", "Si 2.36 -0.46 0.32", "Si 0.78 2.27 0.32", "Si 0.78 0.45 -2.26"], "next_state_found": {"method": "HSE06, with r²SCAN's change to the finer mesh in its energy", "higher_by_eV": {"HSE06": 0.06}, "net_spin_μB": 0, "structure": "One As lies on a 4-fold site of Si, with 3 C at 1.90 to 1.91 Å and 1 N at 1.96 Å. One N lies on a 4-fold site of C, with 3 Si at 1.92 to 1.93 Å and 1 As at 1.96 Å. Those two atoms are 1.96 Å apart."}}, {"method": "HSE06, with r²SCAN's change to the finer mesh in its energy", "charge": 1, "stable_for_fermi_levels_eV": [1.82, 1.83], "net_spin_μB": 1, "structure": "One As lies on a 4-fold site of Si, with 3 C at 1.92 Å and 1 N at 2.39 Å. One N lies 0.37 Å from a 4-fold site of C, with 3 Si at 1.80 to 1.81 Å. Those two atoms are 2.39 Å apart. Its largest moments, in μB, are 0.38 on As and 0.25 on N.", "energy_eV": {"HSE06": -4352.926}, "of_which_Kumagai_Oba_correction_eV": 0.232, "nearest_atoms": ["As 0.00 1.12 0.41", "N 0.00 -1.12 -0.41", "Si 0.00 -0.85 -2.19", "Si 1.54 -1.73 0.32", "Si -1.54 -1.73 0.32", "C -1.59 1.95 -0.28", "C 0.00 1.05 2.33", "C 1.59 1.96 -0.28"], "next_state_found": {"method": "HSE06, with r²SCAN's change to the finer mesh in its energy", "higher_by_eV": {"HSE06": 0.07}, "net_spin_μB": 1, "structure": "One As lies on a 4-fold site of Si, with 3 C at 1.92 to 1.93 Å and 1 N at 2.38 Å. One N lies 0.35 Å from a 4-fold site of C, with 3 Si at 1.81 Å. Those two atoms are 2.38 Å apart. Its largest moments, in μB, are 0.37 on As and 0.27 on N."}}, {"method": "HSE06, with r²SCAN's change to the finer mesh in its energy", "charge": 0, "stable_for_fermi_levels_eV": [1.83, 3.14], "net_spin_μB": 0, "structure": "One As lies on a 4-fold site of Si, with 3 C at 1.95 to 1.97 Å. One N lies 0.67 Å from a 4-fold site of C, with 3 Si at 1.73 to 1.76 Å. Those two atoms are 2.62 Å apart.", "energy_eV": {"HSE06": -4351.096}, "of_which_Kumagai_Oba_correction_eV": 0, "nearest_atoms": ["As 0.00 1.22 0.48", "N 0.00 -1.22 -0.48", "Si 0.00 -0.73 -2.14", "Si 1.51 -1.57 0.35", "Si -1.52 -1.58 0.35", "C 0.00 1.26 2.43", "C -1.58 2.14 -0.21", "C 1.59 2.16 -0.21"], "next_state_found": {"method": "HSE06, with r²SCAN's change to the finer mesh in its energy", "higher_by_eV": {"HSE06": 0.25}, "net_spin_μB": 0, "structure": "One As lies on a 4-fold site of Si, with 3 C at 1.95 to 1.96 Å. One N lies 0.60 Å from a 4-fold site of C, with 3 Si at 1.75 Å. Those two atoms are 2.59 Å apart."}}, {"method": "HSE06, with r²SCAN's change to the finer mesh in its energy", "charge": -2, "stable_for_fermi_levels_eV": null, "net_spin_μB": 0, "structure": "One As lies 0.44 Å from a 4-fold site of Si, with 3 C at 2.06 to 2.09 Å. One N lies 0.46 Å from a 4-fold site of C, with 3 Si at 1.75 to 1.76 Å. Those two atoms are 2.78 Å apart.", "energy_eV": {"HSE06": -4343.543}, "of_which_Kumagai_Oba_correction_eV": 0.458}], "search": {"charges_tried": [-2, -1, 0, 1, 2, 3, 4], "r2SCAN_relaxations_in_the_small_cell": 299, "r2SCAN_relaxations_in_the_main_cell": 28, "HSE06_relaxations": 16}, "host_crystal": {"lattice": "relaxed in r²SCAN", "primitive_cell_Å": ["3.0775 0.0000 0.0000", "-1.5388 2.6652 0.0000", "0.0000 0.0000 10.0765"], "atoms_Å": ["Si 0.0000 0.0000 10.0762", "Si 0.0000 0.0000 5.0380", "Si 0.0000 1.7768 2.5194", "Si 1.5388 0.8884 7.5577", "C 0.0000 0.0000 1.8885", "C 0.0000 0.0000 6.9268", "C 0.0000 1.7768 4.4143", "C 1.5388 0.8884 9.4526"], "static_permittivity_in_r2SCAN_xx_yy_zz": [9.7, 9.7, 10.4], "supercells": {"small": {"atoms": 96, "nearest_image_Å": 10.7}, "main": {"atoms": 160, "nearest_image_Å": 12.3, "matrix": [[0, 4, 0], [2, -1, -1], [-5, -2, 0]], "k_point": [0.188, 0.145, 0.25]}, "large": {"atoms": 320, "nearest_image_Å": 15.9}}}, "run_times": ["search of many r²SCAN relaxations, four at a time, in the small cell, 11 runs (96 atoms): 315 to 844 s each on 16 vCPUs (AMD EPYC).", "r²SCAN relaxation, in the main cell, 30 runs: 28 to 98 s each on 8 vCPUs (AMD EPYC).", "HSE06 band edges, in the primitive cell (8 atoms): 8 s on 32 vCPUs (AMD EPYC).", "r²SCAN band edges, in the primitive cell, 2 runs (8 atoms): 6 to 10 s each on 32 vCPUs (AMD EPYC).", "HSE06 relaxation, in the main cell, 17 runs: 5 to 10 s each on one H100.", "r²SCAN single point, in the main cell on 2×2×2 k-points, 23 runs: 25 to 79 s each on 16 vCPUs (AMD EPYC, Intel Xeon).", "r²SCAN single point, in the main cell, 10 runs: 21 to 44 s each on 8 vCPUs (AMD EPYC).", "r²SCAN relaxation, in the large cell: 31 s on 32 vCPUs (AMD EPYC).", "r²SCAN relaxation, in the large cell, 3 runs: 5 to 6 s each on one H100."]}